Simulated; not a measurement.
{"material": "amorphous SiO₂/largely crystalline HfO₂ with an oxide layer of 75% Sn and 25% Nb", "family": "dipole layers between amorphous silica and largely crystalline hafnia", "design": {"dopant": "Sn", "codopant": "Nb", "share": 25}, "added_cations_1e14_per_cm2": {"Nb": 1.81, "Sn": 5.44}, "method": "Learned potentials made this structure. NEP89 quenched the two films, and PET-MAD relaxed them, and then, with every mass set to 25 u, melted the middle of the stack at 5000 K, held it at 3200 K for 4.5 ps, cooled it to 1400 K in 9 ps and then to 100 K, and relaxed it. r²SCAN at 500 eV (PAW, Γ point, dipole correction) then relaxed it for up to 12 steps, towards 0.12 eV/Å. Atoms tagged 0 stayed where the potentials put them, and those tagged 2 moved as one body. The undoped stacks' and crystalline oxides' values were calculated beforehand in the DFT code, with the same PAW files. A threshold shift is the vacuum step of a blank, which is the same stack with a layer of HfO₂, less this stack's.", "check_against_measurements": "This method missed its check: for six elements, differences between mean shifts were 0.32 V off, where 0.25 was allowed and predicting no change gives 0.44. That supports a large change's direction, and not its size. The other quantities are unchecked. No measured shift was compared for Nb. No measured shift was compared for Sn.", "limits": "There is no silicon channel, gate metal or fixed charge, and the layer was put at the interface by hand. The potentials have no explicit long-range electrostatics. PET-MAD's energies favour large dipoles more than r²SCAN's do, so it probably exaggerates differences between layers. The slab's free faces can set its gap. The melt's height is fixed by an assumed volume for each oxide, which the added thickness mostly repeats.", "note": "This is one small glass. Its step scatters from glass to glass by 0.6 to 1.2 V, depending on the layer, so only the mean of many is a prediction. A state's shares are as the DFT code divides it among the atoms, and another division would give other shares.", "zero_of_the_shifts": "The blank only adds HfO₂ to HfO₂, which should shift nothing, yet its vacuum step lies 0.26 ± 0.05 V from that of the stack with no layer, for an unknown cause. So the zero of these shifts is unsure by about that much, and those from the blank were mostly more negative than the measured ones. This layer's mean shift is negative from the blank and positive from the stack with no layer, so the calculation doesn't show which way it moves a threshold.", "threshold_shift_of_all_cells_V": {"mean": -0.129, "standard_error": 0.076, "cells": 112, "mean_from_the_stack_with_no_layer": 0.129}, "r2SCAN": {"vacuum_step_hafnia_less_silica_eV": -0.963, "slab_gap_eV": 3.317, "highest_filled_state_shares": {"Si": 0.0, "O": 0.96, "Hf": 0.02, "Sn": 0.02, "Nb": 0.0}, "lowest_empty_state_shares": {"Si": 0.0, "O": 0.35, "Hf": 0.07, "Sn": 0.05, "Nb": 0.52}, "threshold_shift_V": -0.455, "largest_force_left_eV_per_angstrom": 0.058, "dopants": {"Nb": {"effective_coordination_number": 5.37, "oxygen_bond_angstrom": 1.979, "share_of_its_oxygens_on_Si": 0.1, "share_of_its_oxygens_on_Hf": 0.9}, "Sn": {"effective_coordination_number": 5.06, "oxygen_bond_angstrom": 2.029, "share_of_its_oxygens_on_Si": 0.19, "share_of_its_oxygens_on_Hf": 0.81}}, "Si_O_Si_bridges": 44, "oxygens_on_one_Si": 8, "O_O_bonds": 0}, "structure_from_the_learned_potentials": {"cell_angstrom": [10.5, 10.5, 30.0], "elements": "Si O O Si Si Si Si O O Si Si O Si O O O O O O Si O O Si O O O O Si O Si O Si O O O O O O Si O O O Si O Si O Si Si O Si O Si Si O O Si O O O O O O O Si O Si O O O O O O O O O Hf Hf Hf O O O Hf O Hf O Hf O Hf Hf Hf O O O Hf O O Hf Hf O O Hf Hf O O O Hf O O Hf O O Hf O O O O O Hf Hf O O Hf O O Hf O O Hf Hf O O O O O O O O O O O Hf O O O O O O O O O O Sn O O O Nb O O O Sn O Sn O Nb Sn Sn O Sn O", "tags": "0001100000110101011101100110010111110111010011111000110111100100101010101212122222122221221121121121212111221112112121221122122221112112112111221111111111111111111111111", "positions_angstrom": [[0.76, 0.581, 6.184], [4.452, 4.374, 8.35], [8.65, 3.185, 7.073], [3.606, 3.323, 12.35], [10.119, 5.072, 10.601], [4.683, 7.5, 6.884], [5.706, 1.906, 6.277], [0.191, 9.733, 6.891], [2.17, 0.05, 5.532], [8.631, 1.666, 6.484], [6.3, 7.407, 10.916], [4.736, 7.29, 10.6], [9.533, 9.768, 8.033], [4.296, 5.393, 17.393], [4.379, 6.017, 6.271], [0.777, 4.261, 11.437], [1.183, 1.844, 7.109], [9.738, 0.444, 12.251], [8.995, 5.387, 11.704], [6.443, 2.493, 12.857], [5.341, 3.475, 6.012], [5.762, 10.314, 9.708], [7.616, 5.176, 12.476], [3.704, 10.429, 7.787], [3.813, 7.754, 8.239], [1.571, 0.165, 10.94], [0.184, 6.534, 10.187], [9.352, 4.511, 7.677], [2.787, 3.875, 6.373], [1.237, 4.905, 12.89], [4.206, 8.718, 5.893], [1.0, 6.471, 16.403], [10.01, 10.0, 9.584], [7.763, 5.416, 14.09], [4.85, 6.128, 14.932], [4.155, 10.204, 11.802], [7.197, 1.58, 5.734], [6.547, 8.877, 11.606], [3.283, 4.269, 9.465], [6.586, 6.315, 12.038], [8.646, 0.603, 7.726], [3.942, 3.837, 10.866], [1.56, 3.396, 7.321], [2.054, 3.38, 8.866], [3.415, 7.239, 9.714], [2.806, 4.457, 13.19], [1.001, 7.413, 11.283], [3.018, 0.74, 11.233], [2.277, 8.064, 10.507], [7.62, 7.162, 8.032], [9.89, 1.242, 5.491], [4.726, 0.668, 8.817], [5.732, 10.252, 11.348], [2.779, 1.95, 12.278], [8.622, 8.436, 8.029], [0.057, 10.124, 11.109], [7.162, 7.019, 9.589], [3.715, 1.352, 9.887], [8.111, 8.435, 17.572], [9.582, 4.357, 9.273], [0.354, 4.46, 7.042], [0.105, 8.645, 11.788], [4.675, 0.869, 5.557], [4.265, 4.461, 6.726], [6.384, 1.076, 12.05], [3.661, 10.243, 6.162], [2.753, 5.774, 9.64], [8.454, 5.859, 7.448], [1.306, 6.508, 12.6], [5.608, 1.663, 7.894], [4.931, 3.058, 13.235], [6.298, 7.531, 7.145], [4.913, 1.487, 20.957], [6.568, 1.518, 24.507], [6.558, 6.719, 19.153], [5.13, 1.517, 22.981], [0.863, 1.525, 19.148], [10.385, 5.012, 22.977], [6.242, 10.266, 22.694], [9.012, 5.011, 24.445], [3.716, 6.772, 22.502], [10.38, 1.516, 22.978], [9.859, 6.669, 19.0], [5.127, 8.518, 22.987], [3.714, 10.27, 22.499], [7.715, 10.265, 24.079], [8.974, 3.257, 22.494], [3.848, 6.934, 20.203], [7.718, 6.764, 24.079], [7.718, 3.262, 24.077], [1.028, 10.048, 14.921], [2.71, 1.184, 19.934], [3.756, 8.522, 24.459], [3.712, 3.042, 20.348], [7.072, 0.906, 16.825], [8.968, 6.767, 22.494], [0.948, 8.21, 19.297], [8.696, 10.4, 20.452], [1.316, 8.517, 24.506], [4.573, 5.008, 20.553], [2.465, 6.767, 24.084], [8.517, 3.183, 20.378], [6.251, 3.265, 22.686], [7.58, 1.472, 20.65], [5.526, 3.364, 16.199], [2.091, 10.048, 16.546], [1.001, 3.264, 22.686], [6.573, 5.013, 24.507], [8.769, 1.81, 17.297], [10.13, 8.638, 20.796], [7.416, 3.096, 18.365], [2.467, 3.264, 24.08], [1.348, 7.809, 17.296], [5.055, 8.51, 20.875], [0.994, 6.766, 22.693], [0.837, 5.006, 17.188], [0.992, 10.268, 22.693], [6.161, 4.708, 18.425], [2.463, 10.268, 24.083], [9.008, 8.517, 24.449], [0.658, 1.77, 17.148], [8.425, 6.717, 20.358], [3.758, 1.517, 24.455], [3.723, 3.263, 22.498], [3.825, 4.463, 15.596], [6.243, 6.768, 22.695], [1.321, 5.014, 24.506], [10.379, 8.517, 22.979], [5.134, 5.014, 22.982], [2.408, 6.154, 15.617], [7.237, 2.426, 14.234], [9.981, 4.956, 20.888], [8.964, 10.267, 22.492], [9.902, 3.157, 18.905], [9.396, 0.487, 18.675], [6.568, 8.516, 24.509], [3.583, 0.82, 16.819], [7.618, 8.715, 20.072], [1.316, 1.52, 24.508], [2.618, 8.687, 20.336], [8.168, 7.418, 15.863], [4.413, 7.765, 18.372], [3.762, 5.016, 24.451], [9.008, 1.511, 24.452], [6.053, 8.045, 16.461], [7.189, 5.532, 16.799], [5.399, 10.254, 18.77], [2.426, 3.148, 15.569], [1.956, 6.372, 19.676], [8.499, 8.92, 14.642], [1.87, 3.439, 19.604], [0.57, 4.916, 19.174], [7.441, 4.873, 20.26], [0.3, 4.381, 14.072], [9.547, 1.489, 15.253], [4.295, 7.231, 16.344], [7.096, 3.706, 11.999], [1.306, 10.047, 18.451], [9.101, 3.647, 16.32], [4.006, 10.223, 20.38], [3.41, 8.738, 15.804], [0.47, 3.165, 15.663], [10.038, 6.78, 15.768], [6.392, 8.512, 18.435], [7.352, 4.018, 15.45], [5.312, 1.493, 17.423], [10.258, 1.426, 20.89], [9.745, 10.359, 14.171], [4.824, 3.007, 18.688]]}, "structure_after_r2SCAN": {"cell_angstrom": [10.5, 10.5, 30.0], "elements": "Si O O Si Si Si Si O O Si Si O Si O O O O O O Si O O Si O O O O Si O Si O Si O O O O O O Si O O O Si O Si O Si Si O Si O Si Si O O Si O O O O O O O Si O Si O O O O O O O O O Hf Hf Hf O O O Hf O Hf O Hf O Hf Hf Hf O O O Hf O O Hf Hf O O Hf Hf O O O Hf O O Hf O O Hf O O O O O Hf Hf O O Hf O O Hf O O Hf Hf O O O O O O O O O O O Hf O O O O O O O O O O Sn O O O Nb O O O Sn O Sn O Nb Sn Sn O Sn O", "tags": "0001100000110101011101100110010111110111010011111000110111100100101010101212122222122221221121121121212111221112112121221122122221112112112111221111111111111111111111111", "positions_angstrom": [[0.76, 0.581, 6.184], [4.452, 4.374, 8.35], [8.65, 3.185, 7.073], [3.677, 3.231, 12.306], [10.169, 5.037, 10.592], [4.683, 7.5, 6.884], [5.706, 1.906, 6.277], [0.191, 9.733, 6.891], [2.17, 0.05, 5.532], [8.631, 1.666, 6.484], [6.361, 7.374, 10.921], [4.803, 7.243, 10.589], [9.533, 9.768, 8.033], [4.449, 4.966, 17.229], [4.379, 6.017, 6.271], [0.836, 4.197, 11.374], [1.183, 1.844, 7.109], [9.736, 0.339, 12.203], [9.064, 5.329, 11.718], [6.509, 2.434, 12.731], [5.341, 3.475, 6.012], [5.746, 10.232, 9.636], [7.666, 5.126, 12.451], [3.704, 10.429, 7.787], [3.813, 7.754, 8.239], [1.604, 0.097, 10.931], [0.235, 6.502, 10.194], [9.352, 4.511, 7.677], [2.787, 3.875, 6.373], [1.307, 4.782, 12.851], [4.206, 8.718, 5.893], [1.159, 6.047, 16.208], [10.049, 9.956, 9.561], [7.857, 5.246, 14.075], [5.036, 5.703, 14.793], [4.194, 10.118, 11.767], [7.197, 1.58, 5.734], [6.614, 8.861, 11.561], [3.301, 4.238, 9.472], [6.685, 6.329, 12.077], [8.646, 0.603, 7.726], [4.017, 3.737, 10.822], [1.56, 3.396, 7.321], [2.054, 3.38, 8.866], [3.464, 7.212, 9.726], [2.889, 4.386, 13.09], [1.06, 7.342, 11.313], [3.05, 0.658, 11.231], [2.337, 8.017, 10.557], [7.62, 7.162, 8.032], [9.89, 1.242, 5.491], [4.726, 0.668, 8.817], [5.756, 10.196, 11.272], [2.84, 1.866, 12.278], [8.622, 8.436, 8.029], [0.092, 10.057, 11.077], [7.204, 6.974, 9.59], [3.727, 1.317, 9.899], [8.266, 7.968, 17.412], [9.582, 4.357, 9.273], [0.354, 4.46, 7.042], [0.158, 8.586, 11.798], [4.675, 0.869, 5.557], [4.265, 4.461, 6.726], [6.383, 1.073, 11.866], [3.661, 10.243, 6.162], [2.802, 5.744, 9.693], [8.454, 5.859, 7.448], [1.321, 6.404, 12.615], [5.608, 1.663, 7.894], [5.001, 2.968, 13.222], [6.298, 7.531, 7.145], [5.096, 1.01, 20.735], [6.764, 1.041, 24.289], [6.633, 6.283, 19.029], [5.325, 1.04, 22.763], [1.054, 1.069, 18.934], [10.581, 4.535, 22.759], [6.438, 9.788, 22.476], [9.208, 4.534, 24.227], [3.912, 6.295, 22.284], [10.576, 1.039, 22.76], [10.048, 6.201, 18.802], [5.323, 8.041, 22.769], [3.91, 9.793, 22.281], [7.911, 9.788, 23.861], [9.17, 2.779, 22.276], [4.055, 6.463, 19.979], [7.914, 6.287, 23.861], [7.914, 2.784, 23.859], [1.155, 9.664, 14.715], [2.884, 0.719, 19.753], [3.952, 8.045, 24.241], [3.884, 2.566, 20.15], [7.258, 0.484, 16.58], [9.164, 6.289, 22.277], [1.152, 7.762, 19.091], [8.897, 9.943, 20.229], [1.512, 8.04, 24.288], [4.775, 4.525, 20.321], [2.661, 6.289, 23.866], [8.71, 2.729, 20.177], [6.447, 2.788, 22.468], [7.783, 1.008, 20.439], [5.736, 2.959, 16.064], [2.26, 9.719, 16.329], [1.197, 2.787, 22.468], [6.769, 4.536, 24.289], [8.939, 1.387, 17.106], [10.312, 8.16, 20.58], [7.587, 2.644, 18.2], [2.663, 2.787, 23.862], [1.529, 7.35, 17.118], [5.242, 8.053, 20.648], [1.19, 6.289, 22.475], [1.011, 4.562, 16.975], [1.188, 9.79, 22.475], [6.306, 4.265, 18.295], [2.659, 9.79, 23.865], [9.204, 8.039, 24.232], [0.929, 1.34, 16.923], [8.61, 6.295, 20.154], [3.954, 1.04, 24.237], [3.919, 2.786, 22.28], [4.043, 4.042, 15.428], [6.439, 6.29, 22.478], [1.517, 4.537, 24.288], [10.575, 8.04, 22.761], [5.33, 4.537, 22.764], [2.578, 5.752, 15.442], [7.421, 2.255, 14.016], [10.192, 4.473, 20.68], [9.16, 9.79, 22.274], [10.095, 2.694, 18.692], [9.591, 0.035, 18.438], [6.764, 8.039, 24.291], [3.798, 0.433, 16.595], [7.799, 8.26, 19.889], [1.511, 1.043, 24.29], [2.808, 8.217, 20.144], [8.311, 7.016, 15.661], [4.535, 7.364, 18.154], [3.957, 4.538, 24.233], [9.204, 1.034, 24.234], [6.196, 7.626, 16.279], [7.365, 5.143, 16.737], [5.59, 9.81, 18.55], [2.601, 2.759, 15.282], [2.162, 5.908, 19.455], [8.638, 8.544, 14.472], [2.059, 2.978, 19.378], [0.766, 4.465, 18.972], [7.649, 4.437, 20.07], [0.418, 4.128, 14.001], [9.683, 1.129, 15.106], [4.408, 6.836, 16.169], [7.075, 3.71, 11.907], [1.52, 9.605, 18.24], [9.285, 3.264, 16.19], [4.184, 9.756, 20.166], [3.558, 8.362, 15.618], [0.662, 2.82, 15.526], [10.192, 6.384, 15.603], [6.539, 8.05, 18.248], [7.547, 3.705, 15.36], [5.525, 1.069, 17.227], [10.457, 0.949, 20.672], [9.856, 10.005, 14.026], [4.996, 2.542, 18.5]]}, "run_times": ["melt and quench of 2 cells with the learned potential PET-MAD, 64 runs (169 atoms): 3,264 to 5,570 s each on 4 vCPUs (AMD EPYC, Intel Xeon).", "r²SCAN relaxation, 126 runs (169 atoms): 157 to 1,310 s each on 16 vCPUs (AMD EPYC, Intel Xeon).", "HSE06 single point, 3 runs (169 atoms): 434 to 859 s each on 16 vCPUs (AMD EPYC, Intel Xeon)."]}